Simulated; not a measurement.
{"material": "Rh(111) on IrSi(011) (MnP structure)", "family": "metal films on ceramics with which they would react", "design": {"metal": "Rh(111)", "substrate": "IrSi(011)"}, "interface": "Rh(111) on IrSi(011) (MnP structure)", "metal_structure": "fcc", "model": "A clean film on a clean face, at 0 K. It is strained to a common cell with at least six of its atoms to a layer, and never to a smaller one or a multiple of that, even where the two lattices match, so it usually meets the face at many different sites. The work of adhesion is the work to part them, or twice the metal's surface energy if that is less. The contact angle follows from it by the Young–Dupré equation.", "method": "r²SCAN+rVV10 with PAW at 450 eV, in the DFT code. The learned potential PET-MAD searched for the face's reconstruction and the film's placing, and DFT relaxed the lowest that it found, with the ceramic's lower half held and the film's outer layers rigid. There is no dipole correction. Each material's crystal and surface energy, and an insulator's band edges, were calculated once beforehand, and aren't among this design's timed runs.", "check_against_measurements": {"summary": "This method failed its check. On 45 pairs that would react, changes in the work of adhesion were 1.3 J/m² from those of liquid drops, mostly read at second hand, where 0.45 was allowed and predicting none gives 0.94. Under half of the large changes had the right sign. The drops' works were divided by 0.78, for temperature. A real drop lies on the products of its reaction, while this film lies on the unreacted crystal. The angle was not scored, and the height and any barrier are unchecked.", "properties": {}}, "work_of_adhesion_J_per_m2": 4.08, "work_to_part_J_per_m2": 4.08, "work_to_part_before_sides_relax_J_per_m2": 4.54, "work_to_part_by_PET_MAD_J_per_m2": 3.27, "given_back_as_sides_relax_J_per_m2": {"film": 0.17, "ceramic": 0.29}, "contact_angle_degrees": 58, "metal_surface_energy_J_per_m2": 2.67, "ceramic_surface_energy_mean_of_both_faces_J_per_m2": 2.0, "first_layer_above_highest_ceramic_atom_angstrom": 1.73, "first_layer_to_nearest_ceramic_atom": {"Rh–Si": {"least_angstrom": 2.2, "mean_angstrom": 2.54, "film_atoms": 12, "film_atoms_near_the_least": 9, "near_means_within_angstrom": 0.35}, "Rh–Ir": {"least_angstrom": 2.69, "mean_angstrom": 2.79, "film_atoms": 12, "film_atoms_near_the_least": 12, "near_means_within_angstrom": 0.35}}, "in_the_top_angstrom_of_a_cell_of_the_bare_face": "2 Si and 4 Ir", "area_angstrom2": 78.1, "film_principal_strains": [0.0333, 0.0133], "angle_as_laid_between_film_shortest_in_plane_bond_and_face_shortest_repeat_degrees": 0.0, "k_mesh": [5, 2, 1], "crystals": ["IrSi is indexed in Pnma, with a = 5.536 Å, b = 3.232 Å, c = 6.268 Å, as DFT relaxed it. It started from the Crystallography Open Database's entry 1527672, which PET-MAD relaxed first."], "structure_relaxed_by_PET_MAD": {"cell_angstrom": [[5.536, 0.0, 0.0], [0.0, 14.104, 0.0], [0.0, 0.0, 26.477]], "elements": ["Si", "Si", "Si", "Si", "Ir", "Ir", "Ir", "Ir", "Ir", "Ir", "Ir", "Ir", "Si", "Si", "Si", "Si", "Si", "Si", "Si", "Si", "Ir", "Ir", "Ir", "Ir", "Ir", "Ir", "Ir", "Ir", "Si", "Si", "Si", "Si", "Si", "Si", "Si", "Si", "Ir", "Ir", "Ir", "Ir", "Ir", "Ir", "Ir", "Ir", "Si", "Si", "Si", "Si", "Rh", "Rh", "Rh", "Rh", "Rh", "Rh", "Rh", "Rh", "Rh", "Rh", "Rh", "Rh", "Rh", "Rh", "Rh", "Rh", "Rh", "Rh", "Rh", "Rh", "Rh", "Rh", "Rh", "Rh", "Rh", "Rh", "Rh", "Rh", "Rh", "Rh", "Rh", "Rh", "Rh", "Rh", "Rh", "Rh", "Rh", "Rh", "Rh", "Rh", "Rh", "Rh", "Rh", "Rh", "Rh", "Rh", "Rh", "Rh"], "positions_angstrom": [[4.542, 5.687, 5.501], [4.542, 12.739, 5.501], [3.764, 2.162, 5.5], [3.764, 9.214, 5.5], [0.044, 0.661, 6.12], [0.044, 7.713, 6.12], [2.728, 4.188, 6.122], [2.728, 11.24, 6.122], [5.46, 3.663, 6.328], [5.46, 10.715, 6.328], [2.848, 0.137, 6.325], [2.848, 7.189, 6.325], [1.053, 5.709, 6.996], [1.053, 12.761, 6.996], [1.719, 2.183, 6.997], [1.719, 9.235, 6.997], [4.516, 0.158, 8.15], [4.516, 7.21, 8.15], [3.79, 3.684, 8.152], [3.79, 10.736, 8.152], [0.01, 2.192, 8.902], [0.01, 9.244, 8.902], [2.758, 5.718, 8.902], [2.758, 12.77, 8.902], [5.526, 5.218, 9.177], [5.536, 12.241, 9.151], [2.78, 1.724, 9.099], [2.782, 8.774, 9.147], [1.038, 0.218, 9.825], [1.03, 7.262, 9.912], [1.734, 3.694, 10.002], [1.714, 10.75, 9.989], [3.778, 5.105, 11.06], [3.836, 12.138, 10.965], [4.515, 1.637, 11.023], [4.56, 8.726, 11.045], [0.01, 3.592, 11.86], [0.095, 10.717, 11.955], [2.753, 0.145, 11.557], [2.724, 7.195, 11.725], [5.45, 6.649, 11.931], [5.528, 13.589, 11.782], [2.781, 3.162, 12.124], [2.892, 10.228, 11.986], [1.004, 1.422, 12.643], [1.096, 8.692, 12.717], [1.657, 5.242, 12.705], [2.001, 12.361, 12.709], [-0.149, 4.724, 14.428], [2.781, 4.627, 14.555], [1.251, 7.041, 14.428], [-0.282, 9.414, 14.49], [3.993, 7.048, 14.385], [2.576, 9.373, 14.56], [0.996, 11.674, 14.569], [-0.208, 14.131, 14.442], [3.878, 11.71, 14.366], [2.589, 14.126, 14.371], [1.261, 2.478, 14.574], [4.053, 2.329, 14.464], [-0.187, 3.132, 16.66], [2.637, 3.097, 16.719], [1.222, 5.453, 16.663], [-0.19, 7.814, 16.618], [4.008, 5.511, 16.654], [2.594, 7.79, 16.629], [1.199, 10.145, 16.692], [-0.238, 12.559, 16.66], [3.952, 10.194, 16.697], [2.56, 12.525, 16.608], [1.21, 14.869, 16.631], [3.967, 14.866, 16.615], [-0.181, 1.544, 18.79], [2.587, 1.544, 18.79], [1.203, 3.895, 18.79], [-0.181, 6.246, 18.79], [3.971, 3.895, 18.79], [2.587, 6.246, 18.79], [1.203, 8.596, 18.79], [-0.181, 10.947, 18.79], [3.971, 8.596, 18.79], [2.587, 10.947, 18.79], [1.203, 13.298, 18.79], [3.971, 13.298, 18.79], [-0.181, 4.679, 20.977], [2.587, 4.679, 20.977], [1.203, 7.029, 20.977], [-0.181, 9.38, 20.977], [3.971, 7.029, 20.977], [2.587, 9.38, 20.977], [1.203, 11.73, 20.977], [-0.181, 14.081, 20.977], [3.971, 11.73, 20.977], [2.587, 14.081, 20.977], [1.203, 2.328, 20.977], [3.971, 2.328, 20.977]]}, "structure_relaxed_by_DFT": {"cell_angstrom": [[5.536, 0.0, 0.0], [0.0, 14.104, 0.0], [0.0, 0.0, 26.477]], "elements": ["Si", "Si", "Si", "Si", "Ir", "Ir", "Ir", "Ir", "Ir", "Ir", "Ir", "Ir", "Si", "Si", "Si", "Si", "Si", "Si", "Si", "Si", "Ir", "Ir", "Ir", "Ir", "Ir", "Ir", "Ir", "Ir", "Si", "Si", "Si", "Si", "Si", "Si", "Si", "Si", "Ir", "Ir", "Ir", "Ir", "Ir", "Ir", "Ir", "Ir", "Si", "Si", "Si", "Si", "Rh", "Rh", "Rh", "Rh", "Rh", "Rh", "Rh", "Rh", "Rh", "Rh", "Rh", "Rh", "Rh", "Rh", "Rh", "Rh", "Rh", "Rh", "Rh", "Rh", "Rh", "Rh", "Rh", "Rh", "Rh", "Rh", "Rh", "Rh", "Rh", "Rh", "Rh", "Rh", "Rh", "Rh", "Rh", "Rh", "Rh", "Rh", "Rh", "Rh", "Rh", "Rh", "Rh", "Rh", "Rh", "Rh", "Rh", "Rh"], "positions_angstrom": [[4.542, 5.687, 5.501], [4.542, 12.739, 5.501], [3.764, 2.162, 5.5], [3.764, 9.214, 5.5], [0.044, 0.661, 6.12], [0.044, 7.713, 6.12], [2.728, 4.188, 6.122], [2.728, 11.24, 6.122], [5.46, 3.663, 6.328], [5.46, 10.715, 6.328], [2.848, 0.137, 6.325], [2.848, 7.189, 6.325], [1.053, 5.709, 6.996], [1.053, 12.761, 6.996], [1.719, 2.183, 6.997], [1.719, 9.235, 6.997], [4.516, 0.158, 8.15], [4.516, 7.21, 8.15], [3.79, 3.684, 8.152], [3.79, 10.736, 8.152], [0.01, 2.192, 8.902], [0.01, 9.244, 8.902], [2.758, 5.718, 8.902], [2.758, 12.77, 8.902], [5.519, 5.23, 9.212], [5.524, 12.243, 9.165], [2.78, 1.728, 9.091], [2.784, 8.785, 9.164], [1.036, 0.225, 9.783], [1.04, 7.276, 9.894], [1.738, 3.705, 9.974], [1.686, 10.759, 9.957], [3.751, 5.127, 11.054], [3.813, 12.143, 10.949], [4.524, 1.662, 11.001], [4.564, 8.78, 11.048], [-0.002, 3.614, 11.877], [0.036, 10.791, 12.085], [2.74, 0.192, 11.51], [2.723, 7.254, 11.724], [5.446, 6.641, 11.896], [5.509, 13.599, 11.727], [2.771, 3.164, 12.118], [2.836, 10.249, 11.954], [0.974, 1.421, 12.607], [1.063, 8.702, 12.674], [1.668, 5.271, 12.676], [1.986, 12.425, 12.669], [-0.12, 4.73, 14.395], [2.816, 4.616, 14.487], [1.273, 7.049, 14.377], [-0.235, 9.425, 14.458], [4.022, 7.048, 14.348], [2.622, 9.348, 14.478], [1.074, 11.668, 14.535], [-0.173, 14.116, 14.382], [3.934, 11.711, 14.291], [2.638, 14.123, 14.314], [1.299, 2.489, 14.504], [4.105, 2.335, 14.361], [-0.153, 3.124, 16.602], [2.671, 3.08, 16.651], [1.261, 5.444, 16.607], [-0.155, 7.796, 16.575], [4.034, 5.5, 16.596], [2.623, 7.786, 16.576], [1.24, 10.131, 16.64], [-0.188, 12.536, 16.599], [3.974, 10.186, 16.627], [2.605, 12.515, 16.571], [1.243, 14.867, 16.576], [4.005, 14.854, 16.556], [-0.149, 1.538, 18.718], [2.619, 1.538, 18.718], [1.235, 3.888, 18.718], [-0.149, 6.239, 18.718], [4.003, 3.888, 18.718], [2.619, 6.239, 18.718], [1.235, 8.589, 18.718], [-0.149, 10.94, 18.718], [4.003, 8.589, 18.718], [2.619, 10.94, 18.718], [1.235, 13.291, 18.718], [4.003, 13.291, 18.718], [-0.149, 4.672, 20.905], [2.619, 4.672, 20.905], [1.235, 7.022, 20.905], [-0.149, 9.373, 20.905], [4.003, 7.022, 20.905], [2.619, 9.373, 20.905], [1.235, 11.724, 20.905], [-0.149, 14.074, 20.905], [4.003, 11.724, 20.905], [2.619, 14.074, 20.905], [1.235, 2.321, 20.905], [4.003, 2.321, 20.905]]}, "notes_on_the_results": {"warnings": ["The ceramic itself would cleave for less than the work of adhesion, at 4.00 J/m².", "By PET-MAD's energies of known phases, these two would react, by 0.20 eV an atom. This is their contact before any new phase has grown."]}, "run_times": ["search of a film's placings with PET-MAD (96 atoms): 70 s on 16 vCPUs (AMD EPYC).", "r²SCAN+rVV10 relaxation of a slab, 5 runs (48 to 96 atoms): 50 to 331 s each on 16 vCPUs (Intel Xeon)."]}